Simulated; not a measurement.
{"formula": "ZrCoSb", "space_group": "F-43m", "property": "relaxed structure and ground state", "method": {"name": "RPBE", "program": "dft", "in_general": "The crystal is relaxed with density functional theory in a plane-wave PAW code, using RPBE, a GGA functional, with spin. DFT starts from a learned potential's guess (PET-MAD or PET-OMat) where that lies near the starting structure, and from the starting structure too where the guess goes far. A few collinear magnetic orders are tried wherever a moment survives, and the relaxation keeps the starting symmetry unless such an order lowers it. All this is at 0 K, for perfectly ordered crystals, without zero-point energy, spin–orbit coupling, a Hubbard U or long-range dispersion forces."}, "values": {"volume_Å3_per_atom": 19.29, "density_g_per_cm3": 7.8, "formation_energy_eV_per_atom": -0.72, "band_gap_eV": 1.06, "least_direct_gap_eV": 1.73, "magnetic_order": "none"}, "structure": {"cell": {"a": 6.14}, "sites": [["Zr", "4a", 0, 0, 0], ["Co", "4c", 0.25, 0.25, 0.25], ["Sb", "4b", 0.5, 0.5, 0.5]], "relaxed_in": "RPBE", "starting_structure": "a calculated one from the Open Quantum Materials Database", "before_relaxation": {"space_group": "F-43m", "cell": {"a": 6.069}, "sites": [["Zr", "4a", 0, 0, 0], ["Co", "4c", 0.25, 0.25, 0.25], ["Sb", "4b", 0.5, 0.5, 0.5]]}}, "notes_on_the_results": {"notes": ["Relaxed ZrCoSb: space group F-43m, 3 atoms in the primitive cell, 19.29 Å³ per atom, 7.80 g/cm³", "Neighbours: Zr has 4 Co at 2.66 Å and 6 Sb at 3.07 Å. Co has 4 Sb at 2.66 Å and 4 Zr at 2.66 Å. Sb has 4 Co at 2.66 Å and 6 Zr at 3.07 Å.", "Formation energy: −0.720 eV per atom, from hcp Zr (space group P6_3/mmc), ferromagnetic hcp Co (space group P6_3/mmc) and rhombohedral Sb (space group R-3m).", "Magnetism: no moments survive from a start with parallel spins.", "Band gap (RPBE): 1.06 eV, indirect, from L to X. The least direct gap is 1.73 eV, at a point near k = (0.99, 0.12, 0). Here k is in the reciprocal axes of the conventional cell."]}, "run_times": {"this_calculation": ["The learned potential PET-OMat, first guess at the structure, which DFT may not use (3 atoms): 7 s on 4 vCPUs (Intel Xeon).", "RPBE single point, 2 runs (3 atoms): 2 s (9×9×9 k-mesh) and 3 s (6×6×6 k-mesh, spin-polarised) on 4 vCPUs (AMD EPYC).", "RPBE relaxation (3 atoms, 6×6×6 k-mesh, 4 steps): 3 s on 4 vCPUs (AMD EPYC).", "RPBE single point with band energies, 4 runs (3 atoms, 6×6×6 k-mesh): from 4 s (bands at 47 k-points) to 4 s (bands at 19 k-points) on 4 vCPUs (Intel Xeon), summing to 16 s.", "Together these used 2.1 vCPU-minutes."]}}